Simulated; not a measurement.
{"formula": "AgHg2AlS4", "space_group": "I-42m", "property": "spin–orbit splittings at the band edges", "method": {"name": "r²SCAN with spin–orbit coupling", "program": "dft", "known_error": "In our tests on 11 semiconductors with no atom heavier than tellurium, r²SCAN's split-off energies were typically 5% under the measured ones (in Carrier and Wei, arXiv:cond-mat/0403409), while its gaps are usually too narrow, and its spin splittings have had only one test against measurement (Sakano et al., arXiv:1205.3005)."}, "notes": ["The bands, and so the gap, were made self-consistent with spin–orbit coupling, with no atom moved.", "Coordinates of k are in the reciprocal axes of the conventional cell.", "The remaining notes are on the crystal's structure and ground state.", "r²SCAN puts Cu's and Ag's filled d levels too high, so such a compound's gap is typically 0.6 to 1.1 eV too narrow, and can close."], "caution": "Some of these results are doubtful; see the notes after them.", "structure": {"cell": {"a": 5.837, "c": 11.054}, "sites": [["Ag", "2a", 0, 0, 0], ["Hg", "4d", 0, 0.5, 0.25], ["Al", "2b", 0, 0, 0.5], ["S", "8i", 0.2283, 0.2283, 0.3865]], "relaxed_in": "r²SCAN", "starting_structure": "a calculated one, made by putting other elements into a structure from the Materials Project or the Crystallography Open Database and relaxing it with the learned potential PET-OMat"}, "values": {"r²SCAN_gap_without_the_coupling_eV": 0.87, "r²SCAN_gap_with_the_coupling_eV": 0.84, "valence_top_at": "near k = (0.54, 0, 0.01)", "conduction_bottom_at": "Γ", "valence_spin_splitting_meV": 47, "conduction_spin_splitting_meV": 0, "conduction_spin_splitting_coefficient_α_eV_Å": 0.1}, "ground_state": {"method": "r²SCAN", "program": "dft", "energy_above_hull_meV_per_atom": 22, "magnetic_order": "none"}, "notes_on_the_results": {"notes": ["r²SCAN's gap with the coupling, 0.84 eV, is well under HSE06's with spin–orbit coupling, 1.54, which can make the spin splittings many times too large.", "Without the coupling, neither edge is a threefold level that lies clear of the other bands, so no split-off energy is given.", "Spins at the valence edge: the band's two branches lie 47 meV apart. The edge is a valley away from the k-points at which time reversal makes them meet, so it has no Rashba coefficient. Of such points the band comes nearest to the edge at Γ, 56 meV lower, near which its branches part by 2αk, with α of 0.34 eV Å across [0 0 1] and next to nothing along it.", "Spins at the conduction edge: the band's two branches lie within 1 meV of each other. Near Γ they part by 2αk, with a linear coefficient α of 0.10 eV Å across [0 0 1] and next to nothing along it. The spins turn the opposite way to k as k goes round the point, in Dresselhaus's pattern. Their component along any one axis makes up at most 50% of their squared length, with each direction of k weighted by its splitting squared."]}, "run_times": {"this_property": ["r²SCAN+SOC single point with band energies (8 atoms, 75 k-points, with a search for the band edges): 48 s on 16 vCPUs (AMD EPYC)."]}}